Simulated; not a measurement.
{"formula": "MgGaF5", "space_group": "C222_1", "property": "point defect", "of": {"defect": "Li on Mg's site"}, "method": {"name": "HSE06 supercell at one k-point, with the atoms held where r²SCAN left them after a search in PBEsol, and corrected for its size", "program": "VASP 6.6.1, with our DFT code for the band gap and the permittivities, and pydefect 0.10.1 for the correction", "known_error": "Only two deep acceptors' levels were checked, which were 0.06 and 0.13 eV deeper than measured; it binds localised holes less deeply than our study in r²SCAN, by up to 2 eV in the widest gaps."}, "notes": ["Charges from +3 to −1 were calculated, in a supercell of 84 atoms whose images lie 10.0 Å apart. There, at one mean-value k-point, away from Γ, VASP relaxed 16 defect structures with PBEsol, and then, with r²SCAN, the best at each charge that the defect held. A relaxation stops, often at its first step in the second functional, once it is predicted to gain under 4 meV more in the first or 8 meV in the second, and that gain is counted. One that runs out of steps may have up to 50 meV left. The size correction (after Kumagai and Oba) uses a static permittivity of 5.5 to 6.5 by axis.", "Only the nearest neighbours are listed, so longer bonds may be left out.", "The remaining notes are on the crystal's structure and ground state.", "The gap of a halide in r²SCAN is typically 25 to 35% too narrow, by our tests."], "caution": "Some of these results are doubtful; see the notes after them.", "structure": {"cell": {"a": 4.744, "b": 14.141, "c": 4.575}, "sites": [["Mg", "4b", 0, 0.1887, 0.25], ["Ga", "4b", 0, 0.4083, 0.25], ["F", "4a", 0.6626, 0, 0], ["F", "8c", 0.1716, 0.3026, 0.0338], ["F", "8c", 0.1953, 0.1018, 0.9973]], "relaxed_in": "r²SCAN", "starting_structure": "a calculated one, made by putting other elements into a structure from the Materials Project or the Crystallography Open Database and relaxing it with the learned potential PET-OMat"}, "values": {"host_band_gap_eV": 8.34, "stable_charges": [0, -1], "further_charges_may_be_stable": true, "transition_levels": [{"charges": "0/-1", "above_valence_band_eV": 1.31, "below_conduction_band_eV": 7.03}]}, "ground_state": {"method": "r²SCAN", "program": "our DFT code", "energy_above_hull_meV_per_atom": 17, "magnetic_order": "none"}, "notes_on_the_results": {"notes": ["VASP then ran HSE06 on two of the defect's structures and on the perfect cell, with the atoms held. Those are the states that were stable in r²SCAN or might become so, and the hybrid hasn't tested any other charge. The valence-band top is the perfect cell's highest level, moved by r²SCAN's step from its k-point to the true top, and the gap of 8.3 eV is HSE06's by our DFT code.", "As the Fermi level rises through the gap, the defect's charge goes from 0 to −1. (0/−1) lies 1.31 eV above the valence-band top and 7.03 eV below the conduction-band bottom. No positive state was found to be stable in the gap (but no starting structure put a second hole into the first one's distortion).", "Counting from the valence-band top, the study from r²SCAN's energies, in the same gap, has (0/−1) at 3.14 eV. That study's energy at a charge of 0 isn't plain r²SCAN's, whose self-interaction tends to spread a carrier. The trapped hole's energy is taken from its orbital, as calculated in the same structure without that carrier.", "At a charge of −1, it has 6 F at 1.90 to 2.13 Å, where Mg had 6 F at 1.93 to 2.06 Å. At a charge of 0, with one unpaired electron and 86% of the atoms' spin on one F, it has 6 F at 1.84 to 2.17 Å, where Mg had 6 F at 1.93 to 2.06 Å, and lies 0.3 Å off the site.", "With self-interaction taken out, the study in r²SCAN traps a hole 3.14 eV from the valence-band top, at a charge of 0. Methods can differ by half an eV or more on such a carrier, even on one structure.", "HSE06 often makes so wide a gap too narrow, by a few tenths of an eV or, in the widest, by over 2 eV, so levels may lie further from one edge or both than is given, and one just inside the true gap may be missed."]}, "run_times": {"this_property": ["Our DFT code, r²SCAN single point (14 atoms, 75 k-points): 11 s on 4 vCPUs (Intel Xeon).", "Our DFT code, HSE06 single point (14 atoms, 36 k-points): 16 s on 16 vCPUs (AMD EPYC).", "Our DFT code, r²SCAN single point with band energies (14 atoms, 144 k-points, bands at 4 k-points): 12 s on 4 vCPUs (AMD EPYC).", "Our DFT code, r²SCAN DFPT Γ-point phonons, permittivity and Born charges with their ground state (14 atoms, 75 k-points, further k-points of its own for the field's response): 27 s on 16 vCPUs (AMD EPYC).", "pydefect, finite-size charge corrections, 24 runs: 2 to 3 s each on 4 vCPUs (AMD EPYC), summing to 53 s.", "Its runs, timed or not, include those on the perfect crystal, and the semilocal search for the defect's structures."]}}